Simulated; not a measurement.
{"material": "W(110) on Al-ended Ti₃AlC₂(0001) (312 MAX structure)", "family": "metal films on conducting carbides and nitrides", "design": {"metal": "W(110)", "substrate": "Ti3AlC2(0001):Al"}, "interface": "W(110) on Al-ended Ti₃AlC₂(0001) (312 MAX structure)", "metal_structure": "bcc", "model": "A clean film on a clean face, at 0 K. It is strained to a common cell with at least six of its atoms to a layer, and never to a smaller one or a multiple of that, even where the two lattices match, so it usually meets the face at many different sites. The work of adhesion is the work to part them, or twice the metal's surface energy if that is less. The contact angle follows from it by the Young–Dupré equation.", "method": "r²SCAN+rVV10 with PAW at 450 eV, in the DFT code. The learned potential PET-MAD searched for the face's reconstruction and the film's placing, and DFT relaxed the lowest that it found, with the ceramic's lower half held and the film's outer layers rigid. There is no dipole correction. Each material's crystal and surface energy, and an insulator's band edges, were calculated once beforehand, and aren't among this design's timed runs.", "check_against_measurements": {"summary": "The work of adhesion was compared with published wetting, mostly read at second hand (Samsonov 1980, Xiao 1996, Nicholas 1998, Frage 2002, and others). Nearly all is of liquid drops, whose works were divided by 0.78, the median ratio of the liquids' measured tensions to the calculated surface energies. Only six pairs on these crystals were scored, too few for a verdict. Changes between Ag, Cu, Co and Ni on TiN were 0.89 J/m² off, against 1.68 for predicting none. The one change of substrate was 2.7 J/m² off, against a single doubtful angle for Co on ZrN, so the least change is supported only for a change of metal. On TiN and TiC, Ag, Cu, Co and Sn came out 0.5 to 1.2 J/m² too high. Pairs that reacted in the laboratory or were disputed were left out, though some are allowed here, such as Co on TiC. The angle was not scored, and the height is unchecked. Those six are all on the rock salt structure. Two that were found later, Cu on Mo₂C and Ag on Ti₂SnC, were missed by 0.1 and 0.2 J/m². The second was calculated to wet fully, so its value is just twice silver's surface energy. The other structures are unchecked, as are films of Sb, Bi and compounds.", "properties": {"work of adhesion": {"bar": "missed, with an error in a change of 1.30 J/m² where at most 0.45 was allowed, on 4 independent changes where 8 were needed", "least_change_taken_as_resolved": "1.5 J/m²"}}}, "warnings": ["This face's ending names its highest atoms, or an ionic crystal's highest cation, which needn't make up its whole outer plane."], "work_of_adhesion_J_per_m2": 4.32, "work_to_part_J_per_m2": 4.32, "work_to_part_before_sides_relax_J_per_m2": 4.77, "work_to_part_by_PET_MAD_J_per_m2": 4.01, "given_back_as_sides_relax_J_per_m2": {"film": 0.07, "ceramic": 0.38}, "contact_angle_degrees": 84, "metal_surface_energy_J_per_m2": 3.91, "ceramic_surface_energy_mean_of_both_faces_J_per_m2": 2.29, "first_layer_above_highest_ceramic_atom_angstrom": 2.2, "first_layer_to_nearest_ceramic_atom": {"W–Ti": {"least_angstrom": 4.53, "mean_angstrom": 4.65, "film_atoms": 6, "film_atoms_near_the_least": 6, "near_means_within_angstrom": 0.35}, "W–C": {"least_angstrom": 5.58, "mean_angstrom": 5.73, "film_atoms": 6, "film_atoms_near_the_least": 6, "near_means_within_angstrom": 0.35}, "W–Al": {"least_angstrom": 2.59, "mean_angstrom": 2.7, "film_atoms": 6, "film_atoms_near_the_least": 6, "near_means_within_angstrom": 0.35}}, "in_the_top_angstrom_of_a_cell_of_the_bare_face": "1 Al", "area_angstrom2": 40.6, "film_principal_strains": [-0.0108, -0.0308], "angle_as_laid_between_film_shortest_in_plane_bond_and_face_shortest_repeat_degrees": 19.1, "k_mesh": [5, 3, 1], "crystals": ["Ti₃AlC₂ is indexed in P63/mmc, with a = 3.064 Å, c = 18.600 Å, as DFT relaxed it. It started from the Materials Project's entry mp-3747, which PET-MAD relaxed first."], "structure_relaxed_by_PET_MAD": {"cell_angstrom": [[-4.596, 2.653, 0.0], [-1.532, -7.96, 0.0], [0.0, 0.0, 36.368]], "elements": ["Ti", "Ti", "Ti", "Ti", "Ti", "C", "C", "C", "C", "C", "Ti", "Ti", "Ti", "Ti", "Ti", "C", "C", "C", "C", "C", "Ti", "Ti", "Ti", "Ti", "Ti", "Al", "Al", "Al", "Al", "Al", "Ti", "Ti", "Ti", "Ti", "Ti", "C", "C", "C", "C", "C", "Ti", "Ti", "Ti", "Ti", "Ti", "C", "C", "C", "C", "C", "Ti", "Ti", "Ti", "Ti", "Ti", "Al", "Al", "Al", "Al", "Al", "W", "W", "W", "W", "W", "W", "W", "W", "W", "W", "W", "W", "W", "W", "W", "W", "W", "W", "W", "W", "W", "W", "W", "W"], "positions_angstrom": [[-1.532, -6.191, 5.5], [-4.596, -0.884, 5.5], [-3.064, -3.538, 5.5], [-4.596, -6.191, 5.5], [-1.532, -0.884, 5.5], [-4.596, -4.422, 6.523], [-3.064, -1.769, 6.523], [-1.532, -4.422, 6.523], [-1.532, 0.884, 6.523], [-4.596, 0.884, 6.523], [-3.064, -5.307, 7.852], [-1.532, -2.654, 7.852], [-4.596, -2.654, 7.852], [-4.596, 2.653, 7.852], [-3.064, -0.0, 7.852], [-1.532, -6.192, 9.13], [-4.596, -0.885, 9.13], [-3.064, -3.538, 9.13], [-3.064, 1.769, 9.13], [-1.532, -0.885, 9.13], [-4.596, -4.423, 10.205], [-3.064, -1.769, 10.205], [-1.532, -4.423, 10.205], [-1.532, 0.884, 10.205], [-4.596, 0.884, 10.205], [-3.064, -5.307, 12.492], [-1.532, -2.653, 12.492], [-4.596, -2.653, 12.492], [0.0, 0.0, 12.492], [-3.064, 0.0, 12.492], [-4.595, -4.426, 14.783], [-3.062, -1.774, 14.782], [-1.53, -4.428, 14.786], [-1.529, 0.883, 14.783], [-4.595, 0.878, 14.782], [-1.53, -6.193, 15.862], [-4.593, -0.895, 15.856], [-3.066, -3.543, 15.859], [-3.063, 1.764, 15.857], [-1.528, -0.89, 15.853], [-3.072, -5.297, 17.17], [-1.538, -2.667, 17.165], [-4.59, -2.663, 17.172], [0.009, 0.004, 17.149], [-3.058, -0.011, 17.149], [-4.585, -4.421, 18.495], [-3.041, -1.8, 18.471], [-1.55, -4.408, 18.466], [-1.545, 0.888, 18.437], [-4.595, 0.863, 18.412], [-1.566, -6.174, 19.512], [-4.566, -0.9, 19.508], [-3.062, -3.544, 19.615], [-3.113, 1.737, 19.526], [-1.481, -0.871, 19.498], [-3.359, -5.926, 21.91], [-0.459, -2.16, 21.871], [-5.308, -2.239, 21.913], [0.3, 0.376, 21.874], [-2.774, -0.846, 21.896], [-1.729, -2.875, 24.112], [-1.176, -0.223, 24.043], [-2.142, -5.529, 24.149], [-4.003, -1.514, 24.134], [-3.452, 1.14, 24.018], [-4.434, -4.178, 24.084], [-3.076, -3.525, 26.369], [-2.565, -0.86, 26.362], [-2.059, 1.772, 26.358], [-0.776, -4.855, 26.389], [-0.272, -2.189, 26.347], [0.25, 0.443, 26.35], [-1.674, -2.861, 28.632], [-1.163, -0.208, 28.632], [-2.184, -5.514, 28.632], [-3.972, -1.534, 28.632], [-3.461, 1.119, 28.632], [-4.482, -4.188, 28.632], [-3.078, -3.524, 30.868], [-2.567, -0.871, 30.868], [-2.057, 1.782, 30.868], [-0.78, -4.851, 30.868], [-0.27, -2.198, 30.868], [0.241, 0.456, 30.868]]}, "structure_relaxed_by_DFT": {"cell_angstrom": [[-4.596, 2.653, 0.0], [-1.532, -7.96, 0.0], [0.0, 0.0, 36.368]], "elements": ["Ti", "Ti", "Ti", "Ti", "Ti", "C", "C", "C", "C", "C", "Ti", "Ti", "Ti", "Ti", "Ti", "C", "C", "C", "C", "C", "Ti", "Ti", "Ti", "Ti", "Ti", "Al", "Al", "Al", "Al", "Al", "Ti", "Ti", "Ti", "Ti", "Ti", "C", "C", "C", "C", "C", "Ti", "Ti", "Ti", "Ti", "Ti", "C", "C", "C", "C", "C", "Ti", "Ti", "Ti", "Ti", "Ti", "Al", "Al", "Al", "Al", "Al", "W", "W", "W", "W", "W", "W", "W", "W", "W", "W", "W", "W", "W", "W", "W", "W", "W", "W", "W", "W", "W", "W", "W", "W"], "positions_angstrom": [[-1.532, -6.191, 5.5], [-4.596, -0.884, 5.5], [-3.064, -3.538, 5.5], [-4.596, -6.191, 5.5], [-1.532, -0.884, 5.5], [-4.596, -4.422, 6.523], [-3.064, -1.769, 6.523], [-1.532, -4.422, 6.523], [-1.532, 0.884, 6.523], [-4.596, 0.884, 6.523], [-3.064, -5.307, 7.852], [-1.532, -2.654, 7.852], [-4.596, -2.654, 7.852], [-4.596, 2.653, 7.852], [-3.064, -0.0, 7.852], [-1.532, -6.192, 9.13], [-4.596, -0.885, 9.13], [-3.064, -3.538, 9.13], [-3.064, 1.769, 9.13], [-1.532, -0.885, 9.13], [-4.596, -4.423, 10.205], [-3.064, -1.769, 10.205], [-1.532, -4.423, 10.205], [-1.532, 0.884, 10.205], [-4.596, 0.884, 10.205], [-3.064, -5.307, 12.492], [-1.532, -2.653, 12.492], [-4.596, -2.653, 12.492], [0.0, 0.0, 12.492], [-3.064, 0.0, 12.492], [-4.596, -4.42, 14.775], [-3.062, -1.769, 14.775], [-1.533, -4.422, 14.778], [-1.529, 0.89, 14.773], [-4.595, 0.883, 14.772], [-1.531, -6.186, 15.855], [-4.595, -0.887, 15.85], [-3.066, -3.535, 15.854], [-3.062, 1.772, 15.85], [-1.529, -0.883, 15.844], [-3.073, -5.296, 17.148], [-1.535, -2.657, 17.146], [-4.593, -2.656, 17.147], [0.005, 0.009, 17.127], [-3.058, -0.005, 17.128], [-4.588, -4.411, 18.464], [-3.045, -1.788, 18.448], [-1.552, -4.402, 18.439], [-1.541, 0.895, 18.408], [-4.594, 0.874, 18.389], [-1.558, -6.168, 19.483], [-4.572, -0.893, 19.48], [-3.065, -3.534, 19.586], [-3.107, 1.735, 19.495], [-1.484, -0.856, 19.474], [-3.338, -5.908, 21.832], [-0.56, -2.147, 21.813], [-5.24, -2.28, 21.844], [0.295, 0.345, 21.812], [-2.8, -0.674, 21.818], [-1.737, -2.879, 24.071], [-1.182, -0.234, 24.002], [-2.13, -5.538, 24.088], [-3.998, -1.503, 24.077], [-3.453, 1.15, 23.979], [-4.418, -4.179, 24.036], [-3.077, -3.53, 26.304], [-2.57, -0.862, 26.299], [-2.052, 1.769, 26.294], [-0.775, -4.855, 26.322], [-0.275, -2.188, 26.29], [0.253, 0.446, 26.289], [-1.671, -2.862, 28.571], [-1.16, -0.209, 28.571], [-2.182, -5.516, 28.571], [-3.969, -1.536, 28.571], [-3.458, 1.118, 28.571], [-4.48, -4.189, 28.571], [-3.076, -3.526, 30.807], [-2.565, -0.872, 30.807], [-2.054, 1.781, 30.807], [-0.778, -4.853, 30.807], [-0.267, -2.199, 30.807], [0.244, 0.454, 30.807]]}, "run_times": ["search of a film's placings with PET-MAD (84 atoms): 79 s on 16 vCPUs (AMD EPYC).", "r²SCAN+rVV10 relaxation of a slab, 5 runs (24 to 84 atoms): 19 to 538 s each on 16 vCPUs (AMD EPYC, Intel Xeon)."]}